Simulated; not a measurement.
{"formula": "BaPbP2O7", "space_group": "Pnma", "property": "large polarons", "method": {"name": "r²SCAN, by Fröhlich's model and Feynman's solution of it, from the band masses, the Born charges and the vibrations at Γ", "program": "dft", "known_error": "In our tests on six simple semiconductors and halides, the electrons' coupling lay within 20% of the value that follows from measurements in five (listed by Devreese, arXiv:cond-mat/0004497) and was half of it in CuCl (whose measured phonon we took from memory), and holes, edges of d or f bands and compounds of Pb, Bi or Po weren't tested."}, "notes": ["The values leave out spin–orbit coupling.", "The remaining notes are on the crystal's structure and ground state.", "The gap in r²SCAN is typically 20 to 30% too narrow, by our tests.", "With spin–orbit coupling a gap in r²SCAN is usually too narrow, so it needn't be nearer the real one than the gap without."], "caution": "Some of these results are doubtful; see the notes after them.", "structure": {"cell": {"a": 9.132, "b": 5.63, "c": 13.458}, "sites": [["Ba", "4c", 0.1582, 0.25, 0.2397], ["Pb", "4c", 0.1367, 0.25, 0.9116], ["P", "4c", 0.0429, 0.25, 0.6799], ["P", "4c", 0.2827, 0.25, 0.5342], ["O", "4c", 0.1142, 0.25, 0.5704], ["O", "4c", 0.2768, 0.25, 0.4217], ["O", "4c", 0.3785, 0.25, 0.8366], ["O", "8d", 0.0931, 0.0277, 0.735], ["O", "8d", 0.1434, 0.5261, 0.0742]], "relaxed_in": "r²SCAN", "starting_structure": "a calculated one from the Materials Project"}, "values": {"electron_frohlich_coupling": null, "electron_polaron_binding_meV": null, "electron_polaron_mass_m_e": null, "hole_frohlich_coupling": null, "hole_polaron_binding_meV": null, "hole_polaron_mass_m_e": null, "mean_longitudinal_polar_phonon_meV": null}, "ground_state": {"method": "r²SCAN", "program": "dft", "energy_above_hull_meV_per_atom": 0, "magnetic_order": "none"}, "notes_on_the_results": {"notes": ["A vibration at Γ is imaginary, at 43i cm⁻¹, so the crystal would distort. That vibration's kinetic energy is 61% Pb and 38% O. The model can't be solved with that vibration. ε∞, which doesn't depend on the vibrations, is 2.99.", "The remaining notes are on the crystal's structure and ground state.", "The ground state's band edges weren't searched for again with spin–orbit coupling, so its gap with that may be too wide."]}, "run_times": {"this_property": ["r²SCAN DFPT Γ-point phonons, permittivity and Born charges with their ground state (44 atoms, 16 k-points, further k-points of its own for the field's response): 3.6 min on 16 vCPUs (Intel Xeon).", "r²SCAN single point with band energies, 5 runs (44 atoms, 16 k-points): from 9 s (bands at 6 k-points) to 47 s (bands at 56 k-points) on 16 vCPUs (Intel Xeon), summing to 1.7 min.", "Together these used 85 vCPU-minutes."]}}